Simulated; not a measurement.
{"formula": "CaMn2SnO6", "space_group": "R3", "property": "infrared spectrum", "method": {"name": "r²SCAN+U (U = 1.7 eV on Mn), from the harmonic vibrations at Γ and the Born charges, with those charges from Berry phases, and with the electronic permittivity in HSE06", "program": "dft", "known_error": "In our tests of r²SCAN on 200 measured infrared and Raman lines of 41 crystals, half of the frequencies were within 1.6% and nine in ten within 7%, soft ones worst, but no intensity was compared with a measurement; none of those tests was on a magnet."}, "notes": ["In our tests HSE06's electronic permittivity was 5% below the measured one in MnO, and 7 to 25% below PBEsol+U's in four oxides.", "By symmetry, the optical modes are 9A + 9E, seen in both Raman and infrared spectra.", "Only a few kinds of bond are examined in naming a mode's motion, so it may also stretch others.", "The lines are at their harmonic, transverse frequencies. Stability away from Γ wasn't calculated. Intensities are areas, averaged over directions and for a mole of the formula as it's written. A relative one has the largest as 100. Brackets give the direction of the field that is absorbed. Only the main shares of the kinetic energy are given.", "The values leave out spin–orbit coupling.", "The remaining notes are on the crystal's structure and ground state.", "In our tests on oxides, the gap in r²SCAN with a U missed measured ones by 0.5 eV on average, and was about as often too wide as too narrow.", "r²SCAN+U can choose the wrong magnetic order, or give one to a crystal that really has none."], "structure": {"cell": {"a": 5.279, "c": 14.462}, "sites": [["Ca", "3a", 0, 0, 0], ["Mn", "3a", 0, 0, 0.213], ["Mn", "3a", 0, 0, 0.7265], ["Sn", "3a", 0, 0, 0.5197], ["O", "9b", 0.0372, 0.365, 0.7952], ["O", "9b", 0.0766, 0.7392, 0.2825]], "relaxed_in": "r²SCAN+U (U = 1.7 eV on Mn)", "starting_structure": "a calculated one from the Alexandria database"}, "values": {"infrared_active_lines": 18, "strongest_line_cm-1": 464, "its_intensity_km_per_mol": 2691, "total_intensity_km_per_mol": 7660, "highest_polar_longitudinal_frequency_cm-1": 629, "lines": [{"frequency_cm-1": 172, "symmetry": "A (∥ c)", "relative_intensity": 3, "raman_active": true, "kinetic_energy": "Mn 48%, Sn 19%, O 17%"}, {"frequency_cm-1": 203, "symmetry": "E (⊥ c)", "relative_intensity": 3, "raman_active": true, "kinetic_energy": "Mn 62%, Sn 28%"}, {"frequency_cm-1": 214, "symmetry": "A (∥ c)", "relative_intensity": 14, "raman_active": true, "kinetic_energy": "Ca 63%, O 33%"}, {"frequency_cm-1": 222, "symmetry": "A (∥ c)", "relative_intensity": 1, "raman_active": true, "kinetic_energy": "Mn 58%, Sn 39%"}, {"frequency_cm-1": 234, "symmetry": "E (⊥ c)", "relative_intensity": 0, "raman_active": true, "kinetic_energy": "O 44%, Ca 43%"}, {"frequency_cm-1": 259, "symmetry": "E (⊥ c)", "relative_intensity": 15, "raman_active": true, "kinetic_energy": "O 51%, Ca 29%"}, {"frequency_cm-1": 315, "symmetry": "E (⊥ c)", "relative_intensity": 25, "raman_active": true, "kinetic_energy": "O 57%, Mn 19%, Sn 17%"}, {"frequency_cm-1": 343, "symmetry": "E (⊥ c)", "relative_intensity": 28, "raman_active": true, "kinetic_energy": "O 57%, Mn 36%"}, {"frequency_cm-1": 344, "symmetry": "A (∥ c)", "relative_intensity": 6, "raman_active": true, "kinetic_energy": "O 94%"}, {"frequency_cm-1": 367, "symmetry": "A (∥ c)", "relative_intensity": 0, "raman_active": true, "kinetic_energy": "O 68%, Mn 27%"}, {"frequency_cm-1": 424, "symmetry": "E (⊥ c)", "relative_intensity": 13, "raman_active": true, "kinetic_energy": "O 95%", "motion": "stretches Mn–O"}, {"frequency_cm-1": 464, "symmetry": "E (⊥ c)", "relative_intensity": 100, "raman_active": true, "kinetic_energy": "O 78%, Mn 21%", "motion": "stretches Mn–O"}, {"frequency_cm-1": 479, "symmetry": "A (∥ c)", "relative_intensity": 31, "raman_active": true, "kinetic_energy": "O 86%", "motion": "stretches Mn–O"}, {"frequency_cm-1": 495, "symmetry": "E (⊥ c)", "relative_intensity": 24, "raman_active": true, "kinetic_energy": "O 91%", "motion": "stretches Mn–O"}, {"frequency_cm-1": 512, "symmetry": "A (∥ c)", "relative_intensity": 15, "raman_active": true, "kinetic_energy": "O 82%"}, {"frequency_cm-1": 543, "symmetry": "A (∥ c)", "relative_intensity": 3, "raman_active": true, "kinetic_energy": "O 92%", "motion": "stretches Mn–O"}, {"frequency_cm-1": 598, "symmetry": "E (⊥ c)", "relative_intensity": 1, "raman_active": true, "kinetic_energy": "O 96%", "motion": "stretches Mn–O"}, {"frequency_cm-1": 607, "symmetry": "A (∥ c)", "relative_intensity": 1, "raman_active": true, "kinetic_energy": "O 100%"}]}, "ground_state": {"method": "r²SCAN+U", "program": "dft", "energy_above_hull_meV_per_atom": 58, "magnetic_order": "ferromagnetic"}, "notes_on_the_results": {"notes": ["The Born charges, as means over directions and each element's atoms, are 2.55 for Ca, 3.10 for Mn, 3.90 for Sn and −2.11 for O. A line's dipole needn't follow from the mean Born charges, since their principal values run from 2.50 to 4.60 for Sn and from −3.43 to −1.17 for O."]}, "run_times": {"this_property": ["r²SCAN+U finite-difference Γ-point phonons with their ground state (10 atoms, 6×6×6 k-mesh, spin-polarised): 4.8 min on 16 vCPUs (Intel Xeon).", "r²SCAN+U single point with Berry-phase polarisation (10 atoms, 7×7×7 k-mesh, spin-polarised): 30 s on 4 vCPUs (Intel Xeon).", "r²SCAN+U single point with Berry-phase polarisation, 20 runs (10 atoms, 7×7×7 k-mesh, spin-polarised): 12 to 38 s each on 16 vCPUs, summing to 8.0 min.", "HSE06 single point (10 atoms, 4×4×4 k-mesh, spin-polarised): 17 s on 16 vCPUs (AMD EPYC).", "HSE06 DFPT permittivity and Born charges with their ground state (10 atoms, 4×4×4 k-mesh, further k-points of its own for the field's response, spin-polarised): 3.4 min on 16 vCPUs (Intel Xeon).", "Together these used 4.4 vCPU-hours."]}}